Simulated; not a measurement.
{"formula": "VTe", "space_group": "P4/nmm", "property": "band gap", "method": {"name": "HSE06, without phonons or spin–orbit coupling", "program": "The DFT code for HSE06 without symmetry, with its own PAW data, and the DFT code for the rest", "known_error": "In our tests on 44 magnetic insulators of 3d metals, HSE06 missed the measured gap, mostly an edge of absorption, by 0.7 eV on average, and was usually too wide."}, "notes": ["Whether the gap is direct is judged in the zone of the magnetic cell, which is twice as large as the crystal's primitive cell and folds its bands.", "Spin–orbit coupling, which is left out, may narrow this gap.", "In our tests on 257 tellurides, it took 0.2 eV off the gap in the median, and up to 0.6.", "HSE06 can open a false gap in a magnetic chalcogenide, pnictide or intermetallic compound of V, Cr, Fe, Co or Ni that is really a metal, or make a real gap far too wide: in one of our tests three times the measured one.", "HSE06 with spin–orbit coupling isn't set up here for magnets.", "The remaining notes are on the crystal's structure and ground state.", "The ground state's two gaps alone don't show whether spin–orbit coupling has inverted the bands.", "r²SCAN+rVV10 can choose the wrong magnetic order, or give one to a crystal that really has none."], "caution": "The crystal's structure or ground state is in some doubt; see the notes after the results.", "structure": {"origin_choice": 2, "cell": {"a": 3.893, "c": 6.714}, "sites": [["V", "2a", 0.75, 0.25, 0], ["Te", "2c", 0.25, 0.25, 0.2773]], "relaxed_in": "r²SCAN+rVV10", "starting_structure": "a calculated one from the Alexandria database"}, "values": {"band_gap_eV": 0.64, "gap_type": "indirect", "least_direct_gap_eV": 0.95, "band_gap_with_spin_orbit_eV": null}, "ground_state": {"method": "r²SCAN+rVV10", "program": "dft", "energy_above_hull_meV_per_atom": 307, "band_gap_eV": 0.21, "band_gap_with_spin_orbit_eV": 0.22, "magnetic_order": "antiferromagnetic"}, "notes_on_the_results": {"notes": ["HSE06 was run without symmetry, from five starts, in each of which it was first converged with the atoms moved at random by about 0.03 Å in each coordinate.", "Four of them reached the state that is given.", "That state lies 6.1 meV per atom below the one that HSE06 reaches from the usual start, with symmetry, on the same structure.", "Another start ended 3.3 meV per atom above the given state, with a gap on the k-mesh that is 0.06 eV narrower.", "Further starts, or a larger cell, might reach a lower state.", "The structure wasn't relaxed in HSE06's state, and any distortion would change the gap.", "If that state has less symmetry than the structure, an edge may lie at only some of the k-points that the structure makes equivalent.", "The remaining notes are on the crystal's structure and ground state.", "The crystal's relaxation began in space group Pmmn with 4 atoms in the primitive cell, and ended within 0.03 Å of the higher symmetry of space group P4/nmm.", "The crystal lies 307 meV per atom above another structure of this formula, in space group P6_3/mmc.", "In its magnetic order, a distortion strains the crystal by up to 0.7%, which is averaged out in the structure that is given.", "Calculated moments can open a gap as narrow as this crystal's in one that is really a metal, as r²SCAN's do in TaSe₂, though a real gap may also be wider."]}, "run_times": {"this_property": ["HSE06 single point with band energies, 2 runs (8 atoms, 32 k-points, bands at 5 k-points, spin-polarised): 24 to 28 s each on 16 vCPUs (AMD EPYC).", "PBEsol+U single point, 2 runs (8 atoms, 16 k-points, spin-polarised): 6 s each on 4 vCPUs (AMD EPYC).", "PBEsol+U search for the lowest filling of the orbitals (8 atoms, 16 k-points, spin-polarised, light settings): 20 s on 4 vCPUs (AMD EPYC).", "HSE06 single point (8 atoms, 32 k-points, spin-polarised): 2.9 min on 16 vCPUs (AMD EPYC).", "HSE06 single point with band energies (8 atoms, 32 k-points, spin-polarised, from the usual start, bands at 10 k-points): 61 s on 16 vCPUs (Intel Xeon).", "HSE06 search for a lower state (8 atoms, 32 k-points, spin-polarised, without symmetry, with all 5 starts and their SCFs on moved atoms, bands at 15 k-points): 5.8 min on 16 vCPUs (Intel Xeon).", "Together these used 2.8 vCPU-hours."]}}